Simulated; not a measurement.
{"series": "Gases through monolayer 1H-MoS₂ with Re in place of one Mo", "what_changes": "the gas", "about": "These values are gathered from the members' own records, and the series may have further members that aren't given here. A pair of members is compared in the methods that have both. The methods disagree on it if two put it in opposite orders, each by more than any stated margin, and it's otherwise too close to tell if one is within that margin. Signs are counted likewise. A percentage is null where the mean size is within the margin. Agreement between methods doesn't show that they're right.", "quantities": [{"quantity": "the highest saddle on the lowest way through that was found, over the free gas and the empty sheet (negative where it's no barrier to a molecule that comes from the gas), in eV", "methods_and_checks": ["Plane-wave PAW DFT in VASP 6.6.1, on a neutral, free-standing sheet. r²SCAN+rVV10 (in TaS₂ and NbS₂, rev-vdW-DF2) relaxed the minima and paths, which the learned potential PET-MAD-S 1.6 proposed, and the other functionals are single points at its structures. Energies are static, with no zero-point terms. This kind missed four of its five marks against measurements, in r²SCAN+rVV10, one of them only for want of two rates. The barriers out of bilayer silica's cage for Ar, Kr and Xe are 1% under, 11% over and 22% over those that we infer from release temperatures on Ru (Zhong et al., Adv. Funct. Mater. 29, 1806583), so their rise from Ar to Xe is 57% too steep. Ten wells on graphene are 19% deeper in all than values scaled from graphite's, and neon's twice as deep. Three wells' heights are within 4%. Of twelve measured limits on rates through perfect sheets, ten are met, and for two we have no rate. We found no measured barrier for a known vacancy, boundary or hole, so those are unchecked. The search can miss a lower path or minimum. Eight random cases were searched again, harder and from another seed: seven gave the same within 2 meV, and one a top 16% higher. In cells 1.8 times as large, three cases on graphene and h-BN had tops and wells within 7%. The other functionals are at the main one's lattice constant, so part of their spread is strain. In graphene and h-BN, RPBE gains about 0.8 eV for each Å by which the sheet's bonds lengthen in all, which can be most of a low barrier, and rev-vdW-DF2 a third of that. On the chalcogenides that turns the relaxations' noise into up to 0.01 eV, or all of helium's well. "], "members": [{"member": "H₂", "note": "There is no barrier to give, as the learned potential found no way on which the gas came through whole and left the sheet's atoms in their places. DFT didn't test that."}, {"member": "He", "r²SCAN+rVV10": 4.66, "HSE06+D3(BJ)": 4.58, "rev-vdW-DF2": 4.67, "RPBE+D3(0)": 4.82}, {"member": "Ne", "r²SCAN+rVV10": 7.75, "HSE06+D3(BJ)": 8.05, "rev-vdW-DF2": 7.77, "RPBE+D3(0)": 8.25}, {"member": "Ar", "note": "There is no barrier to give, as in r²SCAN+rVV10 the gas broke, or tore the sheet, on each path that was tried."}], "agreement": {"margin": 0.05, "all methods": {"on_each_member's_sign": {"agree": 2, "disagree": 0}, "on_each_pair's_order": {"agree": 1, "disagree": 0}}, "HSE06+D3(BJ) against r²SCAN+rVV10": {"on_each_member's_sign": {"agree": 2, "disagree": 0}, "on_each_pair's_order": {"agree": 1, "disagree": 0}, "mean_difference": 0.11, "mean_absolute_difference_as_percent_of_the_mean_size": 3.1, "mean_absolute_difference_in_changes_between_members_as_percent_of_their_mean_size": 12.3}, "rev-vdW-DF2 against r²SCAN+rVV10": {"on_each_member's_sign": {"agree": 2, "disagree": 0}, "on_each_pair's_order": {"agree": 1, "disagree": 0}, "mean_difference": 0.015, "mean_absolute_difference_as_percent_of_the_mean_size": 0.2, "mean_absolute_difference_in_changes_between_members_as_percent_of_their_mean_size": 0.3}, "RPBE+D3(0) against r²SCAN+rVV10": {"on_each_member's_sign": {"agree": 2, "disagree": 0}, "on_each_pair's_order": {"agree": 1, "disagree": 0}, "mean_difference": 0.33, "mean_absolute_difference_as_percent_of_the_mean_size": 5.3, "mean_absolute_difference_in_changes_between_members_as_percent_of_their_mean_size": 11.0}}}, {"quantity": "the lowest unbonded minimum that was found at the opening before any hump of the way through, from above, over the free gas and the empty sheet (negative where it binds), in eV", "methods_and_checks": ["Plane-wave PAW DFT in VASP 6.6.1, on a neutral, free-standing sheet. r²SCAN+rVV10 (in TaS₂ and NbS₂, rev-vdW-DF2) relaxed the minima and paths, which the learned potential PET-MAD-S 1.6 proposed, and the other functionals are single points at its structures. Energies are static, with no zero-point terms. This kind missed four of its five marks against measurements, in r²SCAN+rVV10, one of them only for want of two rates. The barriers out of bilayer silica's cage for Ar, Kr and Xe are 1% under, 11% over and 22% over those that we infer from release temperatures on Ru (Zhong et al., Adv. Funct. Mater. 29, 1806583), so their rise from Ar to Xe is 57% too steep. Ten wells on graphene are 19% deeper in all than values scaled from graphite's, and neon's twice as deep. Three wells' heights are within 4%. Of twelve measured limits on rates through perfect sheets, ten are met, and for two we have no rate. We found no measured barrier for a known vacancy, boundary or hole, so those are unchecked. The search can miss a lower path or minimum. Eight random cases were searched again, harder and from another seed: seven gave the same within 2 meV, and one a top 16% higher. In cells 1.8 times as large, three cases on graphene and h-BN had tops and wells within 7%. The other functionals are at the main one's lattice constant, so part of their spread is strain. In graphene and h-BN, RPBE gains about 0.8 eV for each Å by which the sheet's bonds lengthen in all, which can be most of a low barrier, and rev-vdW-DF2 a third of that. On the chalcogenides that turns the relaxations' noise into up to 0.01 eV, or all of helium's well. "], "members": [{"member": "H₂", "r²SCAN+rVV10": -0.035, "HSE06+D3(BJ)": -0.069, "rev-vdW-DF2": -0.045, "RPBE+D3(0)": -0.06}, {"member": "He", "r²SCAN+rVV10": -0.01, "HSE06+D3(BJ)": -0.026, "rev-vdW-DF2": -0.016, "RPBE+D3(0)": -0.022}, {"member": "Ne", "r²SCAN+rVV10": -0.053, "HSE06+D3(BJ)": -0.046, "rev-vdW-DF2": -0.035, "RPBE+D3(0)": -0.036}, {"member": "Ar", "r²SCAN+rVV10": -0.092, "HSE06+D3(BJ)": -0.131, "rev-vdW-DF2": -0.09, "RPBE+D3(0)": -0.094}], "agreement": {"margin": 0.02, "all methods": {"on_each_member's_sign": {"agree": 3, "disagree": 0, "too_close_to_tell": 1}, "on_each_pair's_order": {"agree": 4, "disagree": 0, "too_close_to_tell": 2}}, "HSE06+D3(BJ) against r²SCAN+rVV10": {"on_each_member's_sign": {"agree": 3, "disagree": 0, "too_close_to_tell": 1}, "on_each_pair's_order": {"agree": 4, "disagree": 0, "too_close_to_tell": 2}, "mean_difference": -0.0205, "mean_absolute_difference_as_percent_of_the_mean_size": 50.5, "mean_absolute_difference_in_changes_between_members_as_percent_of_their_mean_size": 59.1}, "rev-vdW-DF2 against r²SCAN+rVV10": {"on_each_member's_sign": {"agree": 3, "disagree": 0, "too_close_to_tell": 1}, "on_each_pair's_order": {"agree": 4, "disagree": 0, "too_close_to_tell": 2}, "mean_difference": 0.001, "mean_absolute_difference_as_percent_of_the_mean_size": 18.9, "mean_absolute_difference_in_changes_between_members_as_percent_of_their_mean_size": 34.8}, "RPBE+D3(0) against r²SCAN+rVV10": {"on_each_member's_sign": {"agree": 3, "disagree": 0, "too_close_to_tell": 1}, "on_each_pair's_order": {"agree": 4, "disagree": 0, "too_close_to_tell": 2}, "mean_difference": -0.0055, "mean_absolute_difference_as_percent_of_the_mean_size": 29.5, "mean_absolute_difference_in_changes_between_members_as_percent_of_their_mean_size": 51.5}}}]}